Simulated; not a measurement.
{"formula": "HfRhAs", "space_group": "Pnma", "property": "optical response and colour of a metal", "method": {"name": "r²SCAN", "program": "dft", "known_error": "In our tests on 21 metals, its reflectance near 633 nm missed the measured one by 4 percentage points in the median, but by 19 to 28 in copper, TiN and AuAl₂, and in an earlier test by 38 in VN."}, "notes": ["The spectrum is that of independent particles, without local fields or spin–orbit coupling. The free electrons' damping isn't calculated, but taken as 0.1 eV. The transitions between bands are smeared by 0.1 eV, and their lifetimes, which would smooth peaks and dips, are left out.", "A reflectance is a flat surface's at normal incidence, and the colour is that of its mirror reflection in daylight. They and ε are means over polarisations. The film is free-standing and has that mean ε, and the sunlight is AM1.5G. The sphere is far smaller than the wavelength, and a value for a range is a mean over photon energy."], "caution": "Some of these results are doubtful; see the notes after them.", "structure": {"cell": {"a": 6.578, "b": 3.901, "c": 7.565}, "sites": [["Hf", "4c", 0.03, 0.25, 0.185], ["Rh", "4c", 0.1421, 0.25, 0.5646], ["As", "4c", 0.2527, 0.25, 0.8787]], "relaxed_in": "r²SCAN", "starting_structure": "a calculated one from the Open Quantum Materials Database"}, "values": {"unscreened_plasma_energy_of_free_electrons_eV": null, "polarisation_of_plasmon_and_onset": "none, as they are those of the mean ε", "lowest_plasmon_eV": null, "interband_onset_eV": null, "reflectance_percent": {"450 nm": 50, "550 nm": 49, "633 nm": 54, "650 nm": 54}, "permittivity_at_633_nm": {"ε1": 9.9, "ε2": 25}, "interband_ε2": {"0.5 eV": 28, "0.75 eV": 21, "1 eV": 18, "1.25 eV": 26, "1.5 eV": 33, "2 eV": 25, "3 eV": 17, "5 eV": 9.4}, "colour_CIELAB": {"L*": 76, "a*": 4, "b*": 1, "C*": 4}, "sunlight_absorbed_by_an_opaque_piece_percent": 47, "daylight_through_a_10_nm_film_percent": 21, "width_of_hyperbolic_range_eV": 0.0, "absorption_of_a_small_sphere_in_water_um2_per_um3": {"400 to 700 nm": 11, "700 to 1350 nm": 2.7}, "mean_interband_ε2_from_800_to_2500_nm": 24}, "ground_state": {"method": "r²SCAN", "program": "dft", "energy_above_hull_meV_per_atom": 17, "magnetic_order": "none"}, "notes_on_the_results": {"notes": ["In this method it is a semimetal, whose few free carriers depend on how the Fermi level is smeared. Their plasma energy comes out about 0.8 eV (0.7 along a, 0.8 along b and 0.8 along c), which is too rough to count as a value, and the plasmon gets none either.", "Up to 8 eV, the mean ε₂ of the transitions between bands has local peaks of 34 at 1.5 eV and 10 at 6.4 eV. It is already over 1 at 0.3 eV, the lowest energy that is looked at, so no onset is given.", "At 633 nm, by axis, ε is −0.45 + 21i along a, 10 + 24i along b and 20 + 29i along c. Depending on the polarisation, it reflects 55% along a, 52% along b and 55% along c, a contrast of 3 points.", "The absorption of a small sphere of it in water has no strong, clear peak between 0.5 and 5 eV, but rises to 47 μm² per μm³ by 5 eV. The sphere's plasmon needs ε₁ near −3.5 and a small ε₂.", "From 3.18 eV to 5.33 eV, ε₁ is negative for one polarisation and positive for another, and that is the widest of several such stretches. But to count as hyperbolic it has to be larger in size than ε₂ in both, and no such range is 0.05 eV wide. Within that stretch it comes nearest at 4.48 eV, where ε is 0.81 + 12i along a, 1.5 + 8.9i along b and −1.8 + 11i along c.", "The remaining notes are on the crystal's structure and ground state.", "The crystal lies 17 meV per atom above another structure of this formula, one from Alexandria in space group F-43m.", "The ground state's bands, in r²SCAN, touch or overlap only slightly, and that functional can close a real gap."]}, "run_times": {"this_property": ["r²SCAN single point with independent-particle optics (12 atoms, 168 k-points, 84-point k-mesh for the optics, 216 bands, k·p interpolation between the k-points): 2.8 min on 4 vCPUs (AMD EPYC)."]}}